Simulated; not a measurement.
{"formula": "InCr2Se4", "space_group": "Fd-3m", "property": "surface energy and work function", "of": {"face": "(1 1 1)", "terminations": ["Cr, with In at 0.79 Å beneath it as cut", "In, with 3 Se at 0.88 Å beneath it as cut"]}, "method": {"name": "r²SCAN on a slab", "program": "dft", "known_error": "In our r²SCAN tests on four faces of Fe and Ni, work functions were 0.25 to 1.0 eV too low, and Fe's mean surface energy matched measurement; other magnets' are untested."}, "notes": ["The slab was started in the crystal's magnetic order, and no other was tried at the face.", "The surface stress is rough: in our test on one face of a metal, it went from 0.8 to 1.9 N/m with the mesh and the thickness.", "The moments are sizes, for each element's outermost atoms, however deep those lie. Each is within a sphere whose radius is about 0.4 of its atom's shortest bond, so a change in that bond at the face changes the value by that alone.", "The cut breaks 5.8 Cr–Se (2.59 Å) and 3.9 In–Se (2.63 Å) bonds per nm², for the two new faces together.", "The slab's two sides differ, so its energy and stress are their means, and any pair of numbers is in the order of the terminations.", "The slab is bare and stoichiometric. A learned potential (PET-OMat) chose its cut and starting positions, from which r²SCAN relaxed it, with its middle held. A reconstruction may have been missed, and no other thickness was tried.", "The remaining notes are on the crystal's structure and ground state.", "Without a U, r²SCAN can turn an insulating sulfide or selenide with moments into a metal, as r²SCAN did GaV₄S₈ in our tests, though most such metals had no gap in HSE06 either.", "r²SCAN can give a metal moments that are too large, or that the real one lacks, and can choose the wrong order."], "caution": "Some of these results are doubtful; see the notes after them.", "values": {"mean_surface_energy_J_per_m2": 0.46, "work_function_eV": [3.86, 5.03], "mean_tensile_surface_stress_averaged_over_directions_N_per_m": 0.8, "outer_atoms_move_out_from_slab_middle_A": [{"Cr": -0.7}, {"In": -1.09}], "moment_within_spheres_of_topmost_atoms_μB": [{"Cr": 3.42}, {"Cr": 3.03}], "their_moment_within_spheres_in_the_crystal_μB": [{"Cr": 3.25}, {"Cr": 3.25}]}, "structure": {"origin_choice": 2, "cell": {"a": 10.925}, "sites": [["In", "8a", 0.125, 0.125, 0.125], ["Cr", "16d", 0.5, 0.5, 0.5], ["Se", "32e", 0.2641, 0.2641, 0.2641]], "relaxed_in": "r²SCAN", "starting_structure": "a calculated one from the Open Quantum Materials Database", "slab": {"atoms": 28, "thickness_A": 12.6, "surface_cell": {"a": 7.72, "b": 7.72, "gamma": 120.0}}}, "ground_state": {"method": "r²SCAN", "program": "dft", "energy_above_hull_meV_per_atom": 12, "magnetic_order": "ferromagnetic"}, "notes_on_the_results": {"notes": ["Relaxing moves In atoms by up to 1.1 Å, so the values are of a face that has rearranged, and may no longer end as it was cut.", "Another cut of this face gives 0.53 J/m²."]}, "run_times": {"this_property": ["The learned potential PET-OMat, first guess at the structure, which DFT may not use (14 atoms): 6 s on 4 vCPUs (AMD EPYC).", "The learned potential PET-OMat, screening and relaxations of candidate slabs, 3 runs (at most 96 atoms): from 64 s (1 face) to 3.3 min (7 faces) on 16 vCPUs, summing to 5.6 min.", "r²SCAN relaxation in a fixed cell, 5 runs (spin-polarised, cell with vacuum): from 37 s (28 atoms, 25 k-points, 5 steps) to 16 min (56 atoms, 15 k-points, 7 steps) on 16 vCPUs, summing to 27 min.", "r²SCAN single point, 10 runs (spin-polarised): from 41 s (14 atoms, 539 k-points) to 6.5 min (56 atoms, 49 k-points, cell with vacuum) on 16 vCPUs, summing to 31 min.", "Together these used 17 vCPU-hours.", "These runs were for 5 cuts of its faces together."]}}